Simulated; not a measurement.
{"step": "Al(C2H5)3* → Al(C2H5)2* + C2H5*", "covered_by": "Ti*, 25 in the cell, or 17.9 a nm²", "face": "Al₃Ti(110)", "about": "Part of a network of reactions for the thermal atomic layer deposition of Al3Ti on itself. The slab was cut from the crystal at rev-vdW-DF2's lattice (a = 3.833, c = 8.610 Å), and is 8.1 Å thick, with its lowest 57% of atoms held and Al outermost. In rev-vdW-DF2 it had the lowest surface energy of 23 endings of 9 low-index faces that aren't polar, each in its smallest cell, at chemical potentials midway between those of the film's equilibria with its two neighbouring solids. In rev-vdW-DF2's tests of this slab with Cl, CO and an adatom, a finer k-mesh than the energies' moved an energy of adsorption by up to 0.03 eV (1.9%), a wider cell (where the site was the same) by 0.007 eV (0.5%), and more held layers by 0.07 eV (4.5%), where the percentages are of those energies' mean size.", "method": "Plane-wave PAW DFT in our DFT code. rev-vdW-DF2 made the structures and vibrations, from starts that learned potentials proposed, and r²SCAN+rVV10, optB88-vdW and RPBE are single points on those structures. optB88-vdW is close kin to rev-vdW-DF2, so their agreement shows little. RPBE has no dispersion, so it binds large fragments too weakly, to the slab and to each other. A star marks what is adsorbed. Energies are electronic, with no zero-point energy unless they say so. PET-MAD ran with D3 dispersion. The slab is Al66Ti18, with its lowest 48 atoms held, in a cell of 1.40 nm² by 27.5 Å, with a dipole correction. Its k-mesh is 2×2 shifted for structures and 3×3 shifted for energies, which are extrapolated from a Gaussian smearing of 0.2 eV. Each energy had a search for lower electronic states. rev-vdW-DF2's also tested for a magnet, and the other methods have spin only where it found one. But r²SCAN+rVV10, which favours magnets, was tried with spin on this layer in any case. In a bond or a structure the slab's atoms are marked (s) and the layer's (l), and z is from the slab's highest atom under the layer alone. Atoms count as bonded within 1.22 times the sum of their covalent radii plus 0.1 Å, and hollows of different stacking aren't told apart. Wavenumbers are with the slab held still, so by the reduced mass the stretch of a bond to one of its atoms is too low, by up to about half where that atom is much the lighter. The layer is held still too, so the stretch of a heavy atom's bond to one of its light atoms can be several times too low. The layer serves as the surface. Its atoms stay near their places in the lowest arrangement found in which all touch the slab, and none of the slab's moves by over about 1.8 Å. Each energy is taken against that layer alone. Whatever the equation names is added to the whole layer. Whether such a layer would form, or last at a process's temperature, isn't tested here. Each reactant and product is at its lowest found, in a cell of its own with the whole layer.", "the_layer_alone_in_rev-vdW-DF2": {"copies_by_their_bonds": {"Ti to 1 Al": 11, "Ti to 4 Al and 1 Ti": 6, "Ti to 5 Al": 6, "Ti to 2 Al": 2}, "contacts_of_bonding_length_between_copies": {"Ti–Ti": 77}, "it_rebuilds_the_face": "It moves atoms of the slab by up to about 1.1 Å."}, "search": "The learned potential PET-MAD began 18 scans and 40 guesses with the bonds half made, and refined the lowest. DFT tried 4 of its lowest paths, and a lower one may exist. Moves between sites are taken to be faster than the step.", "known_errors": ["Against 15 barriers of small molecules on Ru, Rh, Ir and NiAl, derived from measurements (three are those of functionals that match molecular beams, one of them RPBE), the mean absolute error was 0.41 eV (46% of the mean size) in rev-vdW-DF2, 0.50 (55%) in r²SCAN+rVV10, 0.35 (39%) in optB88-vdW and 0.16 (18%) in RPBE. On average rev-vdW-DF2 put the 7 from the gas 0.56 eV (77%) too low, the 5 splittings on the surface 0.29 eV (31%) too low and the 3 recombinations 0.28 eV (22%) too high. In rev-vdW-DF2, 29 differences between them of over 0.2 eV (0.87 on average) were 58% off, and 86% had the right sign. So rev-vdW-DF2 missed our pass mark (0.2 eV and 25%, with differences under 50% off and 85% right in sign). RPBE met it. Trends between faces are barely tested. No measured case had a halogen, a precursor or a large ligand, or was on Mo or a silicide.", "In all 26 whole reactions that were checked against tabulated enthalpies (of metal halides, carbonyls and RuO₄), all four methods put the way from the gaseous precursor to the film too far uphill, by a mean 1.6 to 1.9 eV a molecule (47% to 57% of the mean size). Their spread doesn't show this error, and how it's shared among the steps is unknown.", "That check is of clean faces. Among spectators only two values were checked, water's binding among O on Ru and CO's barrier to burning among O on Rh (with 0.44 of a layer, against the measured 0.5), and the mean absolute error was 0.18 eV (20% of the mean size) in rev-vdW-DF2, 0.33 (37%) in r²SCAN+rVV10, 0.18 (21%) in optB88-vdW and 0.27 (30%) in RPBE. These are too few for a pass.", "A lower arrangement may exist. A fragment that is no step's reactant has seldom had such a start.", "Of 161 random states and tops on covered faces, a search twice as long from another seed found one lower by over 0.1 eV for 29 (18%), by 1.12 eV at most, and only a higher one for 25. It found one for 1 of the 2 that had none.", "In 14 random cases with no spin in the narrower cells, VASP's r²SCAN+rVV10 gave the saddles' heights over their two ends within 0.008 eV of this program's on average (1.0% of their mean size), and 0.04 eV at worst."], "outcome": "On the lowest proposed path DFT found no saddle, and its products relaxed straight back to the reactants. The path may rise further, so the barrier is a lower bound for it. The top is no stationary point: DFT relaxed it with its reacting coordinates held where PET-MAD's path was highest, and with springs on any other bond within the adsorbate that was about to part.", "top_above_the_reactants_eV": {"covered": {"rev-vdW-DF2": 0.03, "r²SCAN+rVV10": 0.03, "optB88-vdW": 0.03, "RPBE": 0.01, "range": "0.02 eV, of values near zero (0.00 eV without RPBE)"}}, "top_above_the_free_molecule_eV": {"covered": {"rev-vdW-DF2": -3.66, "r²SCAN+rVV10": -4.05, "optB88-vdW": -3.54, "RPBE": -1.78, "range": "2.27 eV, 70% of their mean size (0.51 eV without RPBE)", "signs": "agree"}}, "rates": {"about": "By transition-state theory, at kT/h over the highest in free energy of the top and the two sides, with no tunnelling, diffusion or count of equivalent paths. Where two fragments meet, a constant is per site, and is to be multiplied by both coverages. The adsorbate's atoms vibrate harmonically on a rigid slab, with imaginary modes and those under 50 cm⁻¹ raised to that, which understates the entropy of what is loosely bound. They leave out the layer's own vibrations and the entropy of its arrangements. The products apart have no energy here, so no rise to them is counted.", "°C": [200, 300, 400], "forward": {"rev-vdW-DF2_zero_point_change_to_the_top_eV": -0.02, "rev-vdW-DF2_prefactor_over_the_top_at_300_°C_per_s": "3.7e+12", "log10_rate_constant_per_s": {"rev-vdW-DF2": [12.5, 12.5, 12.5], "r²SCAN+rVV10": [12.4, 12.4, 12.5], "optB88-vdW": [12.4, 12.5, 12.5], "RPBE": [12.7, 12.7, 12.7], "range": [0.3, 0.3, 0.2], "range_without_RPBE": [0.1, 0.1, 0.0]}}, "from_the_gas": {"about": "Of an ideal gas that is trapped at every collision, and then either leaves or takes this step, on 15 sites a nm².", "collisions_per_site_and_s_at_10_Pa": [7600.0, 6900.0, 6300.0], "log10_chance_per_collision": {"rev-vdW-DF2": [0.0, 0.0, 0.0], "r²SCAN+rVV10": [0.0, 0.0, 0.0], "optB88-vdW": [0.0, 0.0, 0.0], "RPBE": [0.0, 0.0, 0.0], "range": [0.0, 0.0, 0.0], "range_without_RPBE": [0.0, 0.0, 0.0]}}}, "in_rev-vdW-DF2": {"apart": {"Al(C2H5)3*": "Al to 6 Ti; C to 1 Ti (×3); C to 2 Ti (×2); H to 2 Ti; H to 1 Ti (×2)"}, "along_the_path": {"before": {"eV_against_the_top_on_the_structures_mesh": -0.04, "parting_Al1–C16_Å": 2.3, "bonded": "Al to 6 Ti; C to 1 Ti (×2); C to 2 Ti (×2); H to 2 Ti; H to 1 Ti (×2)"}, "top": {"eV_against_the_top_on_the_structures_mesh": 0.0, "parting_Al1–C16_Å": 2.59, "bonded": "Al to 5 Ti; C to 1 Ti (×2); C to 2 Ti (×2); H to 2 Ti; H to 1 Ti (×2)"}}, "at_the_top": {"bonds_to_the_slab_Å": {"Al1–Ti(l)": [2.69, 2.71, 2.73, 2.83, 2.9], "C2–Ti(l)": [2.28], "C9–Ti(l)": [2.58, 2.66], "H10–Ti(l)": [2.15, 2.15], "C16–Ti(l)": [2.34, 2.41], "H18–Ti(l)": [2.11], "C19–Ti(l)": [2.53], "H21–Ti(l)": [2.03]}, "own_bonds_Å": {"Al1–C2": 2.24, "C2–C5": 1.53, "Al1–C9": 2.1, "C9–H10": 1.15, "C9–C12": 1.54, "C16–C19": 1.53, "C19–H21": 1.15}, "bader_charge_e": "not given, as its basins were doubtful", "work_function_eV": {"the_layer_alone": 3.64, "with_it": 3.18}, "wavenumbers_cm-1": "57 66 76 105 117 140 156 164 179 190 205 214 228 234 262 284 289 317 381 402 426 485 583 655 847 886 893 904 949 956 971 983 1023 1099 1134 1160 1163 1188 1258 1338 1347 1351 1374 1380 1394 1404 1428 1437 1442 1446 1543 2373 2453 2543 2621 2686 2750 2834 2914 2916 2947 2948 2967 2970 2995 3002", "structure_Å": "Al1 0.00 0.00 2.93; C2 1.61 0.08 4.48; H3 0.85 0.26 5.26; H4 2.09 -0.87 4.82; C5 2.63 1.22 4.49; H6 2.13 2.19 4.26; H7 3.45 1.08 3.72; H8 3.18 1.35 5.43; C9 -1.10 -1.55 3.84; H10 -1.16 -2.57 3.31; H11 -2.15 -1.13 3.78; C12 -0.85 -1.94 5.30; H13 -1.55 -2.72 5.65; H14 -0.96 -1.08 5.98; H15 0.17 -2.33 5.43; C16 -1.31 2.00 3.92; H17 -1.17 1.21 4.68; H18 -2.43 2.15 3.95; C19 -0.63 3.29 4.39; H20 -1.35 4.04 4.73; H21 -0.03 3.88 3.61; H22 0.10 3.09 5.20; Ti(l) -0.17 2.66 1.99; Ti(l) 1.26 0.21 0.52; Ti(l) 2.58 -0.76 2.60; Ti(l) -1.33 -0.16 0.36; Ti(l) 0.35 -2.41 1.79; Ti(l) -2.61 -2.07 1.81; Ti(l) -2.56 1.81 1.87"}}, "notes": ["On the clean face's lowest proposed path DFT found no saddle, as it only falls towards the products, so there is no top to compare."], "doubts": ["Some of these results are doubtful; see the notes after them."], "notes_on_the_results": {"doubts": ["Al(C2H5)3* has a moment in r²SCAN+rVV10 that differs from rev-vdW-DF2's by over 2 μB, so that energy may include the slab's own magnetism.", "Al(C2H5)3* had the program's warning on its electronic state: changed order.", "In rev-vdW-DF2 1 of 5 starts of Al(C2H5)3* didn't stay as they were. The lowest of those became Al(C2H5)* + 2 C2H5*, 0.49 eV below the given state, which may be short-lived.", "On PET-MAD 18 of 112 starts of Al(C2H5)3* broke up, so it may split as it lands. Its state is only the lowest that stayed whole.", "The top had the program's warning on its electronic state: changed order, unconfirmed state.", "The layer alone had the program's warning on its electronic state: changed order."]}, "run_times": ["a search for a fragment's layers with the learned potential PET-MAD (114 atoms): 2,484 s on 16 vCPUs (AMD EPYC).", "anneals by molecular dynamics, and relaxations with a learned potential, and not DFT (109 atoms): 107 s on one shared H100.", "relaxations with a learned potential, and not DFT (109 atoms): 1 s on one shared H100.", "rev-vdW-DF2 relaxation of a slab in our DFT code, 3 runs (109 atoms): 283 to 333 s each on 16 vCPUs (AMD EPYC, Intel Xeon).", "rev-vdW-DF2 single point on a slab in our DFT code, with a search for lower electronic states, 4 runs (109 to 131 atoms): 36 to 2,582 s each on 16 vCPUs (AMD EPYC, Intel Xeon).", "a search for a fragment's poses with the learned potential PET-MAD (131 atoms): 2,655 s on 16 vCPUs (AMD EPYC).", "a search for a step's saddles with the learned potential PET-MAD (131 atoms): 1,666 s on 16 vCPUs (AMD EPYC).", "rev-vdW-DF2 search for a saddle and its ends in our DFT code, with the learned potential PET-MAD choosing the steps (131 atoms): 2,740 s on 16 vCPUs (Intel Xeon).", "r²SCAN+rVV10 single point on a slab in our DFT code, with a search for lower electronic states, 2 runs (109 to 131 atoms): 383 to 441 s each on 16 vCPUs (Intel Xeon).", "optB88-vdW single point on a slab in our DFT code, with a search for lower electronic states, 2 runs (109 to 131 atoms): 60 to 139 s each on 16 vCPUs (AMD EPYC, Intel Xeon).", "RPBE single point on a slab in our DFT code, with a search for lower electronic states, 2 runs (109 to 131 atoms): 115 to 184 s each on 16 vCPUs (Intel Xeon).", "r²SCAN+rVV10 single point on a slab in our DFT code, with a search for lower electronic states, 2 runs (109 to 131 atoms): 2,015 to 4,355 s each on 32 vCPUs (AMD EPYC, Intel Xeon).", "rev-vdW-DF2 force constants of an adsorbate by finite differences in our DFT code, 4 runs (131 atoms): 524 to 1,880 s each on 16 vCPUs (AMD EPYC, Intel Xeon)."]}